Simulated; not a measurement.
{"formula": "V4Mo3Al", "space_group": "P4/mmm", "property": "plasma frequency and Fermi velocity", "method": {"name": "r²SCAN", "program": "The DFT code and BoltzTraP2 26.3.1", "known_error": "In our tests on 28 metals, its plasma frequencies missed the measured ones by 13% in the median and were mostly too high, most of all in the magnets Fe and FeSn, at 1.7 and 2.6 times the measured."}, "notes": ["BoltzTraP2 interpolated the bands from 432 irreducible k-points. The sums over the Fermi surface are at 300 K, without spin–orbit coupling. The plasma frequency is Drude's, unscreened. All electrons are taken to have one mean free path λ, which isn't calculated. Correlations that make electrons heavier are left out."], "values": {"plasma_frequency_eV": 4.02, "rms_fermi_velocity_1e5_m_per_s": 4.05, "resistivity_times_mean_free_path_1e-16_ohm_m2": 13.3, "lowest_plasma_frequency_eV": 3.56, "highest_plasma_frequency_eV": 4.81, "resistivity_times_mean_free_path_along_best_axis_1e-16_ohm_m2": 10.1, "resistivity_times_mean_free_path_along_worst_axis_1e-16_ohm_m2": 15.7}, "structure": {"cell": {"a": 4.34, "c": 6.083}, "sites": [["V", "4i", 0, 0.5, 0.2413], ["Mo", "1a", 0, 0, 0], ["Mo", "1b", 0, 0, 0.5], ["Mo", "1c", 0.5, 0.5, 0], ["Al", "1d", 0.5, 0.5, 0.5]], "relaxed_in": "r²SCAN", "starting_structure": "a calculated one from the Alexandria database"}, "ground_state": {"method": "r²SCAN", "program": "dft", "energy_above_hull_meV_per_atom": 42, "magnetic_order": "none"}, "notes_on_the_results": {"notes": ["The plasma frequency is 3.56 eV in the ab plane and 4.81 along c, with a root mean square of 4.02. On their own k-mesh, these sums have 0.54 states per eV and atom at the Fermi level.", "The resistivity times λ is 15.7 × 10⁻¹⁶ Ω m² in the ab plane and 10.1 along c, with a harmonic mean of 13.3."]}, "run_times": {"this_property": ["r²SCAN single point with band energies, 2 runs (8 atoms, 392 k-points): 12 s (bands at 75 k-points) and 14 s (bands at 180 k-points) on 4 vCPUs (AMD EPYC).", "r²SCAN single point with band energies, 3 runs (8 atoms, 392 k-points): from 8 s to 9 s (both of those: bands at 320 k-points) on 16 vCPUs (AMD EPYC), summing to 25 s.", "BoltzTraP2, band interpolation and Boltzmann transport, 3 runs (8 atoms, 7 bands): from 3 s (75 irreducible k-points) to 4 s (432 irreducible k-points) on 4 vCPUs (AMD EPYC), summing to 10 s.", "Together these used 9.1 vCPU-minutes."]}}